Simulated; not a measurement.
{"formula": "Li6BiP", "space_group": "R-3m", "property": "effective masses", "method": {"name": "r²SCAN without spin–orbit coupling or phonons, as the bare bands' conductivity masses, averaged over each edge's carriers at 300 K", "program": "The DFT code and BoltzTraP2 26.3.1", "known_error": "Without spin–orbit coupling, masses in compounds of Tl, Pb, Bi, Po or At can be far off, and in our tests on two lead chalcogenides were about four times the measured ones or more."}, "notes": ["A carrier's mass is the harmonic mean over directions.", "The distance to the next band is the least at one k-point, among the states within 0.1 eV of the edge.", "Spin–orbit coupling on its heavy atoms can change the masses markedly.", "Spin–orbit coupling splits a degenerate valence top, and can make the holes' density-of-states mass lighter.", "Coordinates of k are in the reciprocal axes of the conventional cell.", "The remaining notes are on the crystal's structure and ground state.", "Without spin–orbit coupling, the gap in r²SCAN of a compound of Pb, Bi or Po can be far wider than the real one, as it is in PbTe and Bi₂Te₃.", "With spin–orbit coupling a gap in r²SCAN is usually too narrow, so it needn't be nearer the real one than the gap without."], "values": {"electron_mass_mₑ": 0.38, "electron_masses_by_direction_mₑ": {"in the ab plane": 0.4, "along c": 0.35}, "electron_density_of_states_mass_mₑ": 0.85, "effective_density_of_conduction_states_at_300_K_per_cm3": 2e+19, "conduction_bottom_at": "zone-boundary point k = (0, 0.5, 1)", "distance_to_the_next_conduction_band_eV": 1.52, "hole_mass_mₑ": 0.33, "hole_masses_by_direction_mₑ": {"in the ab plane": 0.24, "along c": 1.9}, "hole_density_of_states_mass_mₑ": 0.97, "effective_density_of_valence_states_at_300_K_per_cm3": 2.4e+19, "valence_top_at": "Γ", "distance_to_the_next_valence_band_eV": 0.0}, "structure": {"cell": {"a": 4.493, "c": 21.924}, "sites": [["Li", "6c", 0, 0, 0.1327], ["Li", "6c", 0, 0, 0.2562], ["Li", "6c", 0, 0, 0.3855], ["Bi", "3a", 0, 0, 0], ["P", "3b", 0, 0, 0.5]], "relaxed_in": "r²SCAN", "starting_structure": "a calculated one from the Alexandria database"}, "ground_state": {"method": "r²SCAN", "program": "dft", "energy_above_hull_meV_per_atom": 60, "magnetic_order": "none"}, "notes_on_the_results": {"notes": ["Two bands meet at the valence top, to within 5 meV."]}, "run_times": {"this_property": ["r²SCAN single point with band energies (8 atoms, 108 k-points, bands at 58 k-points): 6 s on 4 vCPUs (Intel Xeon).", "r²SCAN single point with band energies, 5 runs (8 atoms, 108 k-points): from 2 s (bands at 245 k-points) to 9 s (bands at 253 k-points) on 16 vCPUs, summing to 29 s.", "BoltzTraP2, band interpolation and Boltzmann transport (8 atoms, 4 bands, 770 irreducible k-points): 31 s on 4 vCPUs (Intel Xeon).", "Together these used 10 vCPU-minutes."]}}